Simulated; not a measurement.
{"formula": "LaIrAuSn2", "space_group": "P2_1/m", "property": "Mössbauer parameters", "of": {"nucleus": "197Au"}, "method": {"name": "r²SCAN", "program": "dft", "known_error": "Those of linear gold(I) were 11 to 38% too small, and those of square-planar gold(III) up to 1.9 mm/s off, most of all where the measured one is near zero."}, "notes": ["Spin–orbit coupling is left out, which can move the gradients at and beside Ir, Au and Sn. In our tests it moved some heavy elements' by next to nothing, and Bi's in Bi₂Se₃ by over half.", "The line was fitted to shifts from −1.47 to +2.45 mm/s, so one outside that range may be further off."], "structure": {"cell": {"a": 4.653, "b": 4.624, "c": 10.762, "beta": 90.7}, "sites": [["La", "2e", 0.2342, 0.25, 0.2536], ["Ir", "2e", 0.2506, 0.25, 0.6216], ["Au", "2e", 0.7824, 0.25, -0.0007], ["Sn", "2e", 0.2803, 0.25, 0.8597], ["Sn", "2e", 0.7476, 0.25, 0.5009]], "relaxed_in": "r²SCAN", "starting_structure": "a calculated one from the Open Quantum Materials Database"}, "values": {"sites": {"Au": {"isomer_shift_mm_per_s": null, "quadrupole_splitting_mm_per_s": -0.71, "Vzz_1e21_V_per_m2": -6.59, "asymmetry": 0.23, "Vzz_axis": "at 53° to its shortest bond (to Sn)"}}}, "ground_state": {"method": "r²SCAN", "program": "dft", "energy_above_hull_meV_per_atom": 0, "magnetic_order": "none"}, "notes_on_the_results": {"notes": ["The parameters are for atoms at rest. Velocities are for the γ ray of 77.3 keV. The splitting has the sign of eQVzz, for the ground level's tabulated quadrupole moment Q of +547 mb (Stone, IAEA, INDC(NDS)-0833, 2021).", "At Au the isomer shift comes out as +2.60 mm/s.", "By Löwdin's projections in the DFT code, Au's d orbitals hold 9.65 electrons, and dxy + dx²−y² − (dxz + dyz)/2 − dz² is +0.02, with z along the axis of Vzz. These counts move charge from anions to cations, so they compare only between sites with like neighbours, and to about 0.03 electron. A positive imbalance makes Vzz more positive, but uneven p orbitals, which aren't counted, often outweigh it.", "The isomer shift is against a source in Pt, from the density at the nucleus by a straight line that is fitted to the measured shifts of 12 sites. It misses those by nearly a fifth of their range, so the shift isn't given as a value."]}, "run_times": {"this_property": ["r²SCAN single point with electric field gradients (10 atoms, 1,690 k-points): 49 s on 16 vCPUs (Intel Xeon).", "r²SCAN single point with electric field gradients on a coarser k-mesh as a check (10 atoms, 784 k-points): 1.9 min on 4 vCPUs (Intel Xeon).", "r²SCAN single point (10 atoms, 384 k-points): 14 s on 16 vCPUs (AMD EPYC).", "Together these used 25 vCPU-minutes."]}}